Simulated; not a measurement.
{"formula": "C8H7F3O6PbS", "space_group": "P-1", "property": "electric field gradients and quadrupole couplings", "method": {"name": "r²SCAN+rVV10", "program": "dft", "known_error": "In our tests on 74 crystals, 83 quadrupole couplings of various elements lay typically 10% from the measured ones, and within 25% four times in five, though small ones can be far off."}, "notes": ["The gradients are for atoms at rest. Vzz is the tensor's principal value of largest size. A coupling is the size of eQVzz/h, for the isotope's tabulated quadrupole moment Q (Stone, IAEA, INDC(NDS)-0833, 2021). A site's number counts its element's sites in the structure's order.", "Spin–orbit coupling is left out, which can move the gradients at and beside Pb. In our tests it moved some heavy elements' by next to nothing, and Bi's in Bi₂Se₃ by over half.", "We haven't compared a gradient at Pb with measurement, so the known error doesn't cover it.", "Our tests had no ²H. Where water or a CH₃, NH₃ or NH₄ group turns, a measured coupling is an average, and can be far smaller.", "The remaining notes are on the crystal's structure and ground state.", "In a crystal of molecules, the gap in r²SCAN+rVV10 was typically 35 to 45% narrower than by G₀W₀ in our tests."], "caution": "Some of these results are doubtful; see the notes after them.", "values": {"sites": {"Pb": {"Vzz_1e21_V_per_m2": -35.8, "asymmetry": 0.28}, "H1": {"Vzz_1e21_V_per_m2": 2.86, "asymmetry": 0.08, "isotope": "2H", "quadrupole_coupling_size_MHz": 0.198, "highest_NQR_line_MHz": 0.152}, "H2": {"Vzz_1e21_V_per_m2": 2.8, "asymmetry": 0.06, "isotope": "2H", "quadrupole_coupling_size_MHz": 0.194, "highest_NQR_line_MHz": 0.148}, "H3": {"Vzz_1e21_V_per_m2": 3.8, "asymmetry": 0.09, "isotope": "2H", "quadrupole_coupling_size_MHz": 0.263, "highest_NQR_line_MHz": 0.203}, "H4": {"Vzz_1e21_V_per_m2": 2.82, "asymmetry": 0.06, "isotope": "2H", "quadrupole_coupling_size_MHz": 0.195, "highest_NQR_line_MHz": 0.149}, "H5": {"Vzz_1e21_V_per_m2": 2.78, "asymmetry": 0.09, "isotope": "2H", "quadrupole_coupling_size_MHz": 0.192, "highest_NQR_line_MHz": 0.148}, "H6": {"Vzz_1e21_V_per_m2": 2.81, "asymmetry": 0.08, "isotope": "2H", "quadrupole_coupling_size_MHz": 0.194, "highest_NQR_line_MHz": 0.15}, "H7": {"Vzz_1e21_V_per_m2": 3.51, "asymmetry": 0.11, "isotope": "2H", "quadrupole_coupling_size_MHz": 0.243, "highest_NQR_line_MHz": 0.189}, "C1": {"Vzz_1e21_V_per_m2": -3.63, "asymmetry": 0.06}, "C2": {"Vzz_1e21_V_per_m2": 2.37, "asymmetry": 0.29}, "C3": {"Vzz_1e21_V_per_m2": 3.15, "asymmetry": 0.83}, "C4": {"Vzz_1e21_V_per_m2": 3.77, "asymmetry": 0.08}, "C5": {"Vzz_1e21_V_per_m2": 3.22, "asymmetry": 0.89}, "C6": {"Vzz_1e21_V_per_m2": 2.9, "asymmetry": 0.08}, "C7": {"Vzz_1e21_V_per_m2": 2.54, "asymmetry": 0.27}, "C8": {"Vzz_1e21_V_per_m2": 3.88, "asymmetry": 0.07}, "O1": {"Vzz_1e21_V_per_m2": 12.2, "asymmetry": 0.29, "Vzz_axis": "towards a neighbouring S", "isotope": "17O", "quadrupole_coupling_size_MHz": 7.55, "highest_NQR_line_MHz": 2.23}, "O2": {"Vzz_1e21_V_per_m2": 11.1, "asymmetry": 0.98, "isotope": "17O", "quadrupole_coupling_size_MHz": 6.89, "highest_NQR_line_MHz": 1.83}, "O3": {"Vzz_1e21_V_per_m2": 12.2, "asymmetry": 0.15, "Vzz_axis": "towards a neighbouring S", "isotope": "17O", "quadrupole_coupling_size_MHz": 7.54, "highest_NQR_line_MHz": 2.25}, "O4": {"Vzz_1e21_V_per_m2": 12.0, "asymmetry": 0.3, "Vzz_axis": "towards a neighbouring S", "isotope": "17O", "quadrupole_coupling_size_MHz": 7.45, "highest_NQR_line_MHz": 2.2}, "O5": {"Vzz_1e21_V_per_m2": -12.2, "asymmetry": 0.91, "Vzz_axis": "at 83° to the line to its nearest atom, an H", "isotope": "17O", "quadrupole_coupling_size_MHz": 7.54, "highest_NQR_line_MHz": 2.02}, "O6": {"Vzz_1e21_V_per_m2": 10.9, "asymmetry": 0.83, "Vzz_axis": "towards a neighbouring C", "isotope": "17O", "quadrupole_coupling_size_MHz": 6.77, "highest_NQR_line_MHz": 1.84}, "S": {"Vzz_1e21_V_per_m2": 1.34, "asymmetry": 0.98, "isotope": "33S", "quadrupole_coupling_size_MHz": 2.25, "highest_NQR_line_MHz": 1.29}, "F1": {"Vzz_1e21_V_per_m2": 27.6, "asymmetry": 0.0}, "F2": {"Vzz_1e21_V_per_m2": 27.5, "asymmetry": 0.01}, "F3": {"Vzz_1e21_V_per_m2": 27.3, "asymmetry": 0.02}}}, "structure": {"cell": {"a": 7.513, "b": 7.965, "c": 9.864, "alpha": 84.66, "beta": 77.45, "gamma": 88.81}, "sites": [["Pb", "2i", 0.2267, 0.092, 0.0414], ["H", "2i", 0.0565, 1.0012, 0.6188], ["H", "2i", 0.1912, 0.8651, 0.4222], ["H", "2i", 0.3714, 0.4052, 0.9102], ["H", "2i", 0.3633, 0.3795, 0.4541], ["H", "2i", 0.3758, 0.2899, 0.2373], ["H", "2i", 0.4519, 0.6952, 0.3869], ["H", "2i", 0.5243, 0.2803, 0.851], ["C", "2i", -0.0153, 0.5438, 0.2772], ["C", "2i", 0.1806, 0.9312, 0.6246], ["C", "2i", 0.2325, 0.9429, 0.7522], ["C", "2i", 0.2607, 0.8499, 0.5083], ["C", "2i", 0.4017, 0.8747, 0.7871], ["C", "2i", 0.4147, 0.7482, 0.4865], ["C", "2i", 0.48, 0.2379, 0.29], ["C", "2i", 0.4739, 0.2931, 0.42], ["O", "2i", 0.0412, 0.6958, 0.0231], ["O", "2i", 0.1267, 0.0222, 0.8457], ["O", "2i", 0.2372, 0.768, 0.1782], ["O", "2i", 0.2718, 0.4963, 0.081], ["O", "2i", 0.3936, 0.3029, 0.8622], ["O", "2i", 0.4367, 0.9173, 0.9016], ["S", "2i", 0.1496, 0.6353, 0.1219], ["F", "2i", 0.1346, 0.5538, 0.7594], ["F", "2i", 0.1052, 0.3348, 0.6515], ["F", "2i", 0.0741, 0.4501, 0.3614]], "relaxed_in": "r²SCAN+rVV10", "starting_structure": "a measured one from the Crystallography Open Database"}, "ground_state": {"method": "r²SCAN+rVV10", "program": "dft", "energy_above_hull_meV_per_atom": 268, "magnetic_order": "none"}, "notes_on_the_results": {"notes": ["By Löwdin's projections, O1's p orbital along the axis of Vzz holds 1.45 electrons, and the two across it 1.76 each on average; O3's p orbital along the axis of Vzz holds 1.45 electrons, and the two across it 1.76 each on average; O5's p orbital along the axis of Vzz holds 1.89 electrons, and the two across it 1.57 each on average. These counts move charge from anions to cations, so they compare only between sites with like neighbours, and to about 0.03 electron. In our tests such counts followed large changes of a gradient, but not always those of about 10%.", "Where the asymmetry is near 1, Vzz's sign and axis say little.", "The remaining notes are on the crystal's structure and ground state.", "Its volume ends 6% smaller than in the measured structure from which it began. The calculation leaves out thermal and zero-point expansion."]}, "run_times": {"this_property": ["r²SCAN+rVV10 single point with electric field gradients (52 atoms, 72 k-points): 18 s on 16 vCPUs (AMD EPYC).", "r²SCAN+rVV10 single point (52 atoms, 72 k-points): 25 s on 16 vCPUs (AMD EPYC).", "Together these used 11 vCPU-minutes."]}}